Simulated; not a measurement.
{"formula": "La3Mg3IrIn2", "space_group": "P-62m", "property": "magnetic moments under pressure", "method": {"name": "r²SCAN, from cells of slightly less and more volume with the shape and atoms relaxed, at 0 K", "program": "dft", "known_error": "In our tests of r²SCAN on three strongly magnetic metals, the net moment's fall with pressure was within 12% of the measured one in two of them, but three times too small in YFe₂, and in 29 crystals whose d ln m/d ln V was 1 or more, another meta-GGA found no magnetic order in half, and typically differed by a factor of two in the rest."}, "notes": ["The values leave out spin–orbit coupling."], "caution": "The crystal's structure or ground state is in some doubt; see the notes after the results.", "structure": {"cell": {"a": 7.547, "c": 4.918}, "sites": [["La", "3f", 0.3764, 0, 0], ["Mg", "3g", 0.7744, 0, 0.5], ["Ir", "1a", 0, 0, 0], ["In", "2d", "1/3", "2/3", 0.5]], "relaxed_in": "r²SCAN", "starting_structure": "a calculated one from the Open Quantum Materials Database"}, "values": {"log_moment_slope_with_log_volume": -9.38, "hydrostatic_bulk_modulus_GPa": 50.8}, "ground_state": {"method": "r²SCAN", "program": "dft", "energy_above_hull_meV_per_atom": 43, "magnetic_order": "ferromagnetic", "kind_of_order_is_decided_in_this_method": false}, "notes_on_the_results": {"notes": ["With 2% less and more volume (steps of 0.02 in ln V), and the shape and atoms relaxed, in the same magnetic order, the pressure changes by +1.06 and −0.97 GPa, which is a bulk modulus of 50.8 GPa. Each 1% of volume changes a by 0.34% and c by 0.32%.", "The integral of the spin density's size, which is 0.07 μB per atom, changes by +16.91% when squeezed and by −20.61% when stretched, so d ln m/d ln V is −9.38. The net moment changes by +0.102 and −0.123 μB per formula unit.", "The remaining notes are on the crystal's structure and ground state.", "DFT often gives a metal weak moments that the real one lacks, so this one's may not be real."]}, "run_times": {"this_property": ["r²SCAN relaxation in a fixed cell, 7 runs (9 atoms, 490 k-points, spin-polarised): from 47 s (2 steps) to 1.8 min (4 steps) on 16 vCPUs (Intel Xeon), summing to 7.5 min."]}}